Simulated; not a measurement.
{"fragment": "SiI", "formula": "SiI", "covered_by": "Si*, 24 in the cell, or 15.6 a nm²", "face": "NbSi₂(10-12)", "about": "Part of a network of reactions for the thermal atomic layer deposition of NbSi2 on itself. The slab was cut from the crystal at rev-vdW-DF2's lattice (a = 4.810, c = 6.607 Å), and is 7.6 Å thick, with its lowest 52% of atoms held and Si outermost. In rev-vdW-DF2 it had the lowest surface energy, by only 1 to 3%, of 24 endings of 6 low-index faces that aren't polar, each in its smallest cell, at chemical potentials midway between those of the film's equilibria with its two neighbouring solids. In rev-vdW-DF2's tests of this slab with Cl, CO and an adatom, a finer k-mesh than the energies' moved an energy of adsorption by up to 0.006 eV (0.5%), a wider cell (where the site was the same) by 0.01 eV (1.0%), and more held layers by 0.03 eV (2.5%), where the percentages are of those energies' mean size.", "method": "Plane-wave PAW DFT in our DFT code. rev-vdW-DF2 made the structures and vibrations, from starts that learned potentials proposed, and r²SCAN+rVV10, optB88-vdW and RPBE are single points on those structures. optB88-vdW is close kin to rev-vdW-DF2, so their agreement shows little. RPBE has no dispersion, so it binds large fragments too weakly, to the slab and to each other. A star marks what is adsorbed. Energies are electronic, with no zero-point energy unless they say so. PET-MAD ran with D3 dispersion. The slab is Nb27Si60, with its lowest 45 atoms held, in a cell of 1.53 nm² by 25 Å, with a dipole correction. Its k-mesh is 2×2 shifted for structures and 3×3 shifted for energies, which are extrapolated from a Gaussian smearing of 0.2 eV. Each energy had a search for lower electronic states. rev-vdW-DF2's also tested for a magnet, and the other methods have spin only where it found one. In a bond or a structure the slab's atoms are marked (s) and the layer's (l), and z is from the slab's highest atom under the layer alone. Atoms count as bonded within 1.22 times the sum of their covalent radii plus 0.1 Å, and hollows of different stacking aren't told apart. Wavenumbers are with the slab held still, so by the reduced mass the stretch of a bond to one of its atoms is too low, by up to about half where that atom is much the lighter. The layer is held still too, so the stretch of a heavy atom's bond to one of its light atoms can be several times too low. The layer serves as the surface. Its atoms stay near their places in the lowest arrangement found in which all touch the slab, and none of the slab's moves by over about 1.8 Å. Each energy is taken against that layer alone. Whatever the equation names is added to the whole layer. Whether such a layer would form, or last at a process's temperature, isn't tested here.", "the_layer_alone_in_rev-vdW-DF2": {"copies_by_their_bonds": {"Si to 1 Nb and 1 Si": 9, "Si to 1 Si": 5, "Si to 1 Nb and 3 Si": 3, "Si to 2 Nb and 1 Si": 2, "Si to 2 Nb and 2 Si": 2, "Si to 2 Nb and 4 Si": 1, "Si to 1 Nb and 2 Si": 1, "Si to 2 Si": 1}, "contacts_of_bonding_length_between_copies": {"Si–Si": 39}, "it_rebuilds_the_face": "It moves atoms of the slab by up to about 0.9 Å."}, "known_errors": ["Against 9 binding energies of H, O and small molecules on Ru, Rh and Ir, derived from measurements, the mean absolute error was 0.33 eV (29% of the mean size) in rev-vdW-DF2, 0.49 (43%) in r²SCAN+rVV10, 0.33 (29%) in optB88-vdW and 0.29 (25%) in RPBE. In rev-vdW-DF2, all of them were too strong. RPBE's error is mostly that of NH₃ and two alkanes, which it binds too weakly or not at all. In rev-vdW-DF2, 7 differences between them of over 0.2 eV (0.61 on average) were 25% off, and 100% had the right sign. So rev-vdW-DF2 missed our pass mark (0.2 eV and 25%, with differences under 50% off and 85% right in sign). Trends between faces are barely tested. No measured case had a halogen, a precursor or a large ligand, or was on Mo or a compound.", "That check is of clean faces. Among spectators only two values were checked, water's binding among O on Ru and CO's barrier to burning among O on Rh (with 0.44 of a layer, against the measured 0.5), and the mean absolute error was 0.18 eV (20% of the mean size) in rev-vdW-DF2, 0.33 (37%) in r²SCAN+rVV10, 0.18 (21%) in optB88-vdW and 0.27 (30%) in RPBE. These are too few for a pass.", "A lower arrangement may exist. A fragment that is no step's reactant has seldom had such a start.", "Of 161 random states and tops on covered faces, a search twice as long from another seed found one lower by over 0.1 eV for 29 (18%), by 1.12 eV at most, and only a higher one for 25. It found one for 1 of the 2 that had none.", "In 14 random cases with no spin in the narrower cells, VASP's r²SCAN+rVV10 gave the saddles' heights over their two ends within 0.008 eV of this program's on average (1.0% of their mean size), and 0.04 eV at worst."], "search": "The learned potential PET-MAD relaxed 40 starts, and then 16 changes to the lowest. Another learned potential relaxed the lowest again, with more starts. DFT relaxed 5 of the proposed structures.", "reaction": "SiH4(g) + HI(g) → SiI* + 2.5 H2(g)", "its_energy_eV": {"covered": {"rev-vdW-DF2": -1.49, "r²SCAN+rVV10": -1.53, "optB88-vdW": -1.86, "RPBE": -0.86, "range": "1.00 eV, 70% of their mean size (0.37 eV without RPBE)", "signs": "agree"}, "clean": {"rev-vdW-DF2": -1.77, "r²SCAN+rVV10": -1.77, "optB88-vdW": -1.65, "RPBE": -1.21}}, "rise_from_the_clean_face_eV": {"rev-vdW-DF2": 0.28, "r²SCAN+rVV10": 0.24, "optB88-vdW": -0.21, "RPBE": 0.35, "range": "0.56 eV, 207% of their mean size (0.49 eV without RPBE)", "signs": "differ"}, "in_rev-vdW-DF2": {"bonded": "Si to 3 Si", "bonded_on_the_clean_face": "Si to 2 Nb and 2 Si", "bonds_to_the_slab_Å": {"Si1–Si(l)": [2.46, 2.46, 2.47]}, "own_bonds_Å": {"Si1–I2": 2.5}, "bader_charge_e": -0.04, "bader_charges_e": {"Si1": 0.41, "I2": -0.45}, "work_function_eV": {"the_layer_alone": 4.73, "with_it": 4.89}, "wavenumbers_cm-1": "25 27 83 259 264 346", "structure_Å": "Si1 0.00 0.00 3.07; I2 0.70 -0.05 5.47; Si(l) -2.37 0.43 2.56; Si(l) 1.47 1.57 1.85; Si(l) 0.42 -2.23 2.11"}, "doubts": ["Some of these results are doubtful; see the notes after them."], "notes_on_the_results": {"doubts": ["SiI* moves distant atoms of the slab or the layer by up to 1.23 Å, so its energy may include a change of the face itself.", "In rev-vdW-DF2 1 of 5 starts of SiI* didn't stay as they were. The lowest of those moved an atom of the surface by 1.7 Å, 0.50 eV below the given state, which may be short-lived.", "SiI* on the clean face has a pose 0.26 eV lower in rev-vdW-DF2 that counts as broken, though its Si–I distance is only 3.29 Å, so its energy depends on where a bond is taken to end.", "In rev-vdW-DF2 1 of 3 starts of SiI* on the clean face didn't stay as they were. The lowest of those became I* + Si*, 0.26 eV below the given state, which may be short-lived.", "The layer itself may not last. In rev-vdW-DF2 a structure of it in which a copy rose out of contact with the slab lay 0.68 eV lower, and was set aside."]}, "run_times": ["a search for a fragment's layers with the learned potential PET-MAD (120 atoms): 4,608 s on 16 vCPUs (AMD EPYC).", "anneals by molecular dynamics, and relaxations with a learned potential, and not DFT (111 atoms): 106 s on one shared H100.", "relaxations with a learned potential, and not DFT, 2 runs (111 to 113 atoms): 2 to 8 s each on one shared H100.", "rev-vdW-DF2 relaxation of a slab in our DFT code, 13 runs (111 to 113 atoms): 88 to 254 s each on 16 vCPUs (AMD EPYC, Intel Xeon).", "rev-vdW-DF2 single point on a slab in our DFT code, with a search for lower electronic states, 3 runs (111 to 113 atoms): 44 to 297 s each on 16 vCPUs (AMD EPYC, Intel Xeon).", "a search for a fragment's poses with the learned potential PET-MAD (113 atoms): 316 s on 16 vCPUs (AMD EPYC).", "r²SCAN+rVV10 single point on a slab in our DFT code, with a search for lower electronic states, 2 runs (111 to 113 atoms): 206 to 302 s each on 16 vCPUs (AMD EPYC, Intel Xeon).", "optB88-vdW single point on a slab in our DFT code, with a search for lower electronic states, 2 runs (111 to 113 atoms): 43 to 62 s each on 16 vCPUs (AMD EPYC).", "RPBE single point on a slab in our DFT code, with a search for lower electronic states, 2 runs (111 to 113 atoms): 38 to 125 s each on 16 vCPUs (AMD EPYC, Intel Xeon).", "rev-vdW-DF2 force constants of an adsorbate by finite differences in our DFT code (113 atoms): 621 s on 16 vCPUs (Intel Xeon)."]}